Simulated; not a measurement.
{"formula": "Mn4ZnSiC2", "space_group": "P-6m2", "property": "electric field gradients and quadrupole couplings", "method": {"name": "r²SCAN", "program": "dft", "known_error": "In our tests on 74 crystals, none a known magnet or with a U, 83 quadrupole couplings lay typically 10% from the measured ones, but small ones can be far off, and in four salts with nearly degenerate d orbitals Fe's Mössbauer splittings were mostly 1.6 to 3 times too large."}, "notes": ["The gradients are for atoms at rest. Vzz is the tensor's principal value of largest size. A coupling is the size of eQVzz/h, for the isotope's tabulated quadrupole moment Q (Stone, IAEA, INDC(NDS)-0833, 2021). A site's number counts its element's sites in the structure's order.", "The gradients are those of the magnetic state, whose order, uneven filling of the orbitals or slight distortion can give a site a gradient or an asymmetry that the structure's symmetry forbids. Where it makes a site's atoms differ, the largest is given. An NQR line leaves out the hyperfine field of that order, which would split it.", "The remaining notes are on the crystal's structure and ground state.", "r²SCAN can give a metal moments that are too large, or that the real one lacks, and can choose the wrong order."], "caution": "Some of these results are doubtful; see the notes after them.", "structure": {"cell": {"a": 2.84, "c": 12.513}, "sites": [["Mn", "2g", 0, 0, 0.3467], ["Mn", "2h", "1/3", "2/3", 0.1703], ["Zn", "1a", 0, 0, 0], ["Si", "1d", "1/3", "2/3", 0.5], ["C", "2i", "2/3", "1/3", 0.2558]], "relaxed_in": "r²SCAN", "starting_structure": "a calculated one from the Open Quantum Materials Database"}, "values": {"sites": {"Mn1": {"Vzz_1e21_V_per_m2": -2.51, "asymmetry": 0.0, "Vzz_axis": "along c", "isotope": "55Mn", "quadrupole_coupling_size_MHz": 20.1, "highest_NQR_line_MHz": 6.02}, "Mn2": {"Vzz_1e21_V_per_m2": 0.86, "asymmetry": 0.0, "Vzz_axis": "along c", "isotope": "55Mn", "quadrupole_coupling_size_MHz": 6.85, "highest_NQR_line_MHz": 2.06}, "Zn": {"Vzz_1e21_V_per_m2": -6.21, "asymmetry": 0.0, "isotope": "67Zn", "quadrupole_coupling_size_MHz": 18.3, "highest_NQR_line_MHz": 5.49}, "Si": {"Vzz_1e21_V_per_m2": -6.62, "asymmetry": 0.0}, "C": {"Vzz_1e21_V_per_m2": 0.39, "asymmetry": 0.0}}}, "ground_state": {"method": "r²SCAN", "program": "dft", "energy_above_hull_meV_per_atom": 86, "magnetic_order": "antiferromagnetic"}, "notes_on_the_results": {"notes": ["By Löwdin's projections, Mn1's d orbitals hold 5.82 electrons, and dxy + dx²−y² − (dxz + dyz)/2 − dz² is −0.11, with z along the axis of Vzz; Mn2's d orbitals hold 5.78 electrons, and dxy + dx²−y² − (dxz + dyz)/2 − dz² is −0.04, with z along the axis of Vzz. These counts move charge from anions to cations, so they compare only between sites with like neighbours, and to about 0.03 electron. A positive imbalance makes Vzz more positive, but uneven p orbitals, which aren't counted, often outweigh it.", "At Zn, Si and C, a coarser mesh of k-points may change the gradient by up to a quarter, or by 0.04 × 10²¹ V/m² where it is small."]}, "run_times": {"this_property": ["r²SCAN single point with electric field gradients, 2 runs (8 atoms, spin-polarised): 78 s (2,420 k-points) and 91 s (5,887 k-points) on 16 vCPUs.", "r²SCAN single point (8 atoms, 1,156 k-points, spin-polarised): 29 s on 16 vCPUs (AMD EPYC).", "Together these used 53 vCPU-minutes."]}}